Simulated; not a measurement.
{"material": "amorphous MgAl₂O₄", "defect": "B in place of Al", "method": "These results are calculated by density functional theory, in the hybrid HSE06 unless a key names another functional. The film is modelled by 6 periodic cells, with no surface, which were chosen from 8 for a low energy and a wide gap. First the learned potential PET-MAD-S 1.6 quenched them from the melt at about 60 K/ps, with springs to keep hot anions from pairing. r²SCAN then aged each by keeping whichever of over 100 local disturbances lowered it, and r²SCAN+rVV10 relaxed it to zero stress. Plain r²SCAN then relaxed its atoms once more. Each site is a random Al atom of a cell. The film only relaxes about the defect, and isn't melted or annealed with it, so an impurity that was there during growth may be bonded otherwise. Our plane-wave PAW DFT code relaxed each charge at fixed volume and spin, first in r²SCAN (500 eV) from distorted starts and from the neighbouring charges' structures, and then in HSE06 (450 eV) from the best of those, at the k-point (¼, ¼, ¼), with Γ too for the band edges. Spin–orbit coupling and zero-point motion are left out. Charged cells have Kumagai and Oba's correction, and vertical levels that of Gake et al., both in our own code, with the film's dielectric constants from perturbation theory in r²SCAN, at Γ in one to three of its cells.", "known_error": "In our tests, mostly on vacancies, H and main-group guests in oxides and nitrides, a site's thermodynamic level in HSE06 moved by 0.05 eV in VASP at the same structures (root mean square), by 0.2 in a cell four times as large, and by 0.2 with 60% more starts, which moved a mean of six sites by 0.1. Most hardly moved, and a few by 1 eV or more. Those starts moved HSE06's vertical levels by 0.4 eV, and formation energies in both HSE06 and r²SCAN by 0.2, apart from two sites in Si₃N₄. Where we compared them, HSE06's gaps of such cells lay from about 1.5 eV under measured ones (SiO₂ and AlN) to about 1 over (Nb₂O₅), so whether a level near an edge is in a real film's gap isn't settled.", "check_against_measurements": "In HSE06, eleven vertical levels in amorphous oxides were 0.9 eV from measured absorption, photoemission and detrapping energies (root mean square), which misses our bar of 0.6, though an absorption also has the attraction that these leave out. The error in a change was 1.2 eV, against 2.1 for predicting none. HSE06's thermodynamic levels in two silicate glasses failed against redox potentials in melts: under 80% of pairs were in order, and changes were worse than predicting none. A melt compensates each charge and these cells don't, and the errors follow the defect's charge, by about 1 eV for each unit.", "definitions": "A level is the Fermi level at which two relaxed charges are equal in energy, whatever barrier lies between them. A vertical level keeps the atoms of its first charge, and has no attraction between electron and hole. Each method's edges are its own highest filled and lowest empty levels of the same cell with nothing added. They can be tail states, and they and the film's own traps can lie on the miscoordinated atoms that a fast quench leaves. U is the level at which a charge gains an electron less that at which it loses one. It is given only at sites where every carrier is on or beside the defect, and the spin on the B changes in both steps with no bond between anions made or broken, so its mean needn't be the difference of the mean levels. A carrier counts as spread if under about half of it lies in a sphere of 15 atoms' volume. So small a cell can't hold a shallow, hydrogen-like state. A state with no unpaired electron is spin-restricted. Each method has its own state of each charge, which is the lowest that it found, except that one with a spread carrier has to be 0.7 eV lower to count, and one with a carrier trapped elsewhere 0.5 eV. Charges that weren't tried can be lower, as the film itself can trap further carriers. A bond is any contact within 0.45 Å of the covalent radii's sum that no third atom bridges at over 80°. Formation energies have the Fermi level at the method's own valence edge, and exchange atoms with α-rhombohedral B and fcc Al. They leave out what the glass itself gained, where undoing the defect shows a gain. If the B held all the change, its formal valence would be the charge plus 3. An atom's spin or share is that in its Voronoi cell.", "charges_tried": ["+1", "0", "−1"], "site": "1 of 6", "place_angstrom": [1.26, 9.81, 3.85], "bonds_of_the_Al_that_was_there_in_r2scan": "O at 1.84, O at 1.91, O at 1.91, O at 1.92, O at 1.96, O at 1.97 Å", "the_host_cells_atoms_by_number_of_bonds_in_r2scan": {"Al": {"4": 15, "5": 14, "6": 1}, "Mg": {"4": 8, "5": 6, "6": 1}, "O": {"2": 1, "3": 34, "4": 25}}, "structure_before_relaxing_made_from_the_r2scan_host": {"lattice_angstrom": [[10.447, 0.019, -0.04], [0.021, 10.266, 0.181], [-0.04, 0.179, 10.483]], "positions_angstrom": {"Al1": [0.5, 5.47, 6.06], "Al2": [0.88, 9.59, 0.73], "Al3": [9.5, 1.02, 5.87], "Al4": [7.28, 7.59, 9.92], "Al5": [8.82, 6.41, 8.09], "Al6": [5.81, 3.59, 3.94], "Al7": [3.01, 1.25, 1.59], "Al8": [2.69, 9.31, 6.82], "Al9": [2.61, 4.46, 4.42], "Al10": [8.78, 2.96, 1.05], "Al11": [8.59, 1.31, 3.38], "Al12": [6.08, 1.05, 8.55], "Al13": [-0.02, 8.35, 6.32], "Al14": [10.11, 1.51, 8.99], "Al15": [6.67, 5.59, 6.21], "Al16": [2.53, 4.34, 1.5], "Al17": [4.44, 6.99, 9.82], "Al18": [10.18, 4.74, 2.85], "Al19": [4.85, 5.85, 2.76], "Al20": [2.59, 7.57, 1.63], "Al21": [6.97, 7.8, 2.28], "Al22": [10.04, 7.88, 3.13], "Al23": [8.16, 9.79, 7.99], "Al24": [4.93, 3.29, 6.98], "Al25": [8.31, 9.95, 0.69], "Al26": [6.52, 5.01, 0.51], "Al27": [3.02, 1.26, 8.93], "Al28": [1.56, 2.87, 6.96], "Al29": [5.95, 0.3, 2.87], "Mg30": [8.68, 3.75, 5.47], "Mg31": [3.55, 6.3, 6.71], "Mg32": [9.9, 6.55, 0.6], "Mg33": [7.75, 8.5, 5.01], "Mg34": [5.0, 9.57, 0.45], "Mg35": [0.29, 4.43, 9.39], "Mg36": [1.4, 7.34, 9.02], "Mg37": [5.56, 8.5, 7.25], "Mg38": [3.33, 4.59, 9.17], "Mg39": [4.09, 8.54, 4.29], "Mg40": [5.49, 2.54, 1.22], "Mg41": [0.75, 2.35, 4.04], "Mg42": [7.63, 3.83, 8.84], "Mg43": [6.4, 1.0, 5.35], "Mg44": [3.48, 1.31, 4.71], "O45": [8.1, 4.94, 7.19], "O46": [8.33, 7.61, 3.38], "O47": [6.29, 2.11, 3.04], "O48": [1.29, 7.9, 0.38], "O49": [3.16, 6.56, 8.63], "O50": [5.9, 4.55, 2.19], "O51": [6.51, 10.25, 7.29], "O52": [3.9, 7.97, 0.52], "O53": [0.26, 6.43, 2.46], "O54": [2.41, 2.96, 5.32], "O55": [3.41, 2.98, 7.92], "O56": [8.26, 8.09, 8.47], "O57": [1.31, 1.8, 8.44], "O58": [5.7, 8.05, 9.17], "O59": [10.15, 0.65, 4.17], "O60": [3.54, 2.92, 1.36], "O61": [8.13, 1.91, 5.16], "O62": [8.53, 8.11, 0.65], "O63": [0.98, 4.48, 7.48], "O64": [10.07, 4.85, 4.65], "O65": [2.24, 0.46, 0.18], "O66": [4.96, 10.26, 4.51], "O67": [8.47, 1.17, 1.51], "O68": [6.98, 4.56, 4.82], "O69": [6.47, 6.74, 0.97], "O70": [3.47, 0.06, 7.75], "O71": [7.61, 5.84, 9.54], "O72": [6.65, 9.45, 1.67], "O73": [9.95, 10.44, 10.28], "O74": [6.72, 7.32, 6.18], "O75": [9.02, 9.45, 6.33], "O76": [9.4, 4.67, 1.2], "O77": [1.54, 4.07, 2.99], "O78": [4.29, 4.69, 4.03], "O79": [7.11, 3.31, 0.3], "O80": [9.12, 1.01, 7.67], "O81": [9.45, 2.94, 2.91], "O82": [1.84, 4.65, 10.42], "O83": [4.72, 1.17, 9.65], "O84": [0.08, 2.43, 6.05], "O85": [3.9, 8.13, 6.25], "O86": [7.34, 0.18, 9.45], "O87": [1.24, 8.59, 7.5], "O88": [9.44, 2.98, 9.72], "O89": [2.2, 10.16, 5.4], "O90": [4.61, 0.6, 1.73], "O91": [6.28, 2.67, 7.94], "O92": [7.46, 10.18, 4.02], "O93": [10.21, 6.29, 9.2], "O94": [5.47, 7.4, 3.31], "O95": [2.14, 5.79, 5.45], "O96": [2.59, 8.63, 3.02], "O97": [5.09, 2.52, 5.4], "O98": [3.23, 5.92, 1.98], "O99": [0.41, 8.31, 4.65], "O100": [2.06, 1.15, 3.04], "O101": [4.9, 5.28, 10.12], "O102": [0.18, 9.35, 2.34], "O103": [5.09, 5.05, 6.88], "O104": [9.89, 6.76, 6.63], "B105": [1.26, 9.81, 3.85]}}, "gap_in_hse06_ev": 5.34, "gap_in_r2scan_ev": 4.27, "levels": [{"charges": "+1/0", "above_valence_edge_in_hse06_ev": 0.54, "below_conduction_edge_in_hse06_ev": 4.8, "above_valence_edge_in_r2scan_ev": -0.06, "notes_on_hse06": ["Here a carrier lies mainly on the film's atoms beyond the defect's first neighbours at charge +1, in a trap that the film has anyway or that the defect made."]}, {"charges": "0/−1", "above_valence_edge_in_hse06_ev": 5.57, "below_conduction_edge_in_hse06_ev": -0.23, "above_valence_edge_in_r2scan_ev": 4.64, "notes_on_hse06": ["Here it lies above the conduction edge, so charge −1 is at best metastable."]}], "vertical_levels": [{"from_charge": "−1", "to_charge": "0", "above_valence_edge_in_hse06_ev": 3.06, "below_conduction_edge_in_hse06_ev": 2.28}], "states_in_hse06": [{"charge": "+1", "unpaired_electrons": 1, "carriers": "some trapped elsewhere in the film", "lowest_of_the_charges_tried_at_fermi_levels": "below 0.54 eV", "formation_energy_in_r2scan_ev": 3.25, "correction_included_in_hse06_ev": 0.17, "bonds_of_the_added_B": "O at 1.34, O at 1.36, O at 1.39 Å", "atoms_with_most_spin": [{"atom": "O59", "spin": 0.75, "from_the_added_atom_angstrom": 3.1, "bonds": "Al at 1.88, Al at 1.98, Mg at 2.03 Å"}, {"atom": "O102", "spin": 0.11, "from_the_added_atom_angstrom": 2.8, "bonds": "Al at 1.74, Al at 1.75 Å"}], "other_minima": [{"uncorrected_energy_over_this_in_hse06_ev": 0.1, "unpaired_electrons": 1}, {"uncorrected_energy_over_this_in_hse06_ev": 0.27, "unpaired_electrons": 1}, {"uncorrected_energy_over_this_in_hse06_ev": 0.86, "unpaired_electrons": 1, "carriers": "on or beside the defect"}], "unpaired_electrons_tried_in_either_method": [1], "starts": {"HSE06": 5, "r²SCAN": 16}, "largest_force_ev_per_angstrom": 0.041, "relaxed_positions_of_atoms_that_moved_over_0.15_angstrom": {"Al11": [8.38, 1.44, 3.31], "Al20": [2.5, 7.42, 1.58], "Al22": [9.94, 7.9, 3.02], "Al27": [3.09, 1.38, 8.58], "Al28": [1.52, 2.76, 6.87], "Mg37": [5.78, 8.4, 7.35], "Mg38": [3.37, 4.49, 9.46], "Mg39": [4.25, 8.5, 4.42], "Mg40": [5.54, 2.65, 1.32], "Mg41": [0.81, 2.14, 3.78], "Mg44": [3.49, 1.32, 4.88], "O47": [6.44, 2.13, 3.1], "O54": [2.6, 3.1, 5.52], "O55": [3.5, 3.08, 8.08], "O59": [9.95, 0.63, 3.95], "O60": [3.56, 2.98, 1.09], "O63": [0.69, 4.25, 7.35], "O65": [2.16, 0.41, 0.45], "O70": [3.19, 0.64, 6.97], "O82": [1.72, 4.72, 10.49], "O83": [4.57, 0.7, 9.26], "O84": [0.44, 1.9, 5.79], "O85": [4.05, 8.13, 6.46], "O89": [2.34, 9.53, 5.07], "O90": [4.77, 0.75, 1.56], "O96": [2.49, 8.29, 3.14], "O99": [0.5, 8.21, 4.57], "O100": [2.49, 1.45, 3.19], "O102": [-0.2, 9.37, 2.23], "B105": [1.74, 8.71, 4.19]}}, {"charge": "0", "unpaired_electrons": 0, "lowest_of_the_charges_tried_at_fermi_levels": "above 0.54 eV", "formation_energy_in_r2scan_ev": 3.19, "bonds_of_the_added_B": "O at 1.34, O at 1.39, O at 1.40 Å", "unpaired_electrons_tried_in_either_method": [0], "starts": {"HSE06": 3, "r²SCAN": 15}, "largest_force_ev_per_angstrom": 0.034, "relaxed_positions_of_atoms_that_moved_over_0.15_angstrom": {"Al1": [0.46, 5.03, 6.15], "Al2": [1.4, 9.83, 0.62], "Al3": [9.63, 1.76, 5.85], "Al6": [5.72, 3.47, 4.2], "Al7": [3.13, 1.57, 1.85], "Al8": [2.59, 9.1, 6.74], "Al9": [2.56, 3.7, 4.44], "Al10": [8.93, 2.82, 0.91], "Al11": [8.38, 1.58, 3.44], "Al12": [6.41, 1.05, 8.48], "Al13": [-0.04, 8.1, 6.32], "Al14": [10.22, 1.53, 8.85], "Al15": [6.48, 5.76, 6.18], "Al16": [1.91, 4.3, 1.44], "Al18": [10.14, 4.34, 2.81], "Al19": [4.52, 5.49, 2.83], "Al20": [2.55, 7.33, 1.69], "Al21": [6.67, 7.61, 2.48], "Al22": [9.64, 6.74, 3.67], "Al23": [8.38, 9.73, 7.76], "Al24": [5.07, 3.35, 7.18], "Al25": [8.7, 10.09, 0.47], "Al27": [3.25, 1.1, 8.69], "Al28": [1.85, 3.1, 7.33], "Mg30": [8.44, 4.11, 5.46], "Mg31": [3.4, 6.09, 6.66], "Mg32": [10.01, 7.07, 0.56], "Mg33": [7.64, 8.65, 5.02], "Mg34": [4.72, 9.58, 0.44], "Mg35": [0.28, 4.46, 9.64], "Mg36": [1.48, 6.69, 8.82], "Mg38": [3.41, 4.29, 9.7], "Mg39": [4.32, 8.33, 4.35], "Mg40": [5.8, 2.63, 1.39], "Mg41": [1.32, 1.04, 3.71], "Mg44": [3.69, 1.18, 5.28], "O45": [7.9, 5.14, 7.14], "O46": [8.1, 7.49, 3.55], "O47": [6.34, 2.11, 3.22], "O48": [1.18, 8.1, 0.91], "O49": [3.34, 6.86, 8.48], "O50": [5.66, 4.46, 2.02], "O51": [6.68, 10.23, 7.22], "O52": [3.9, 7.74, 0.71], "O53": [-0.31, 6.03, 2.22], "O54": [2.26, 2.52, 5.76], "O55": [3.59, 2.98, 8.14], "O57": [1.44, 1.88, 8.51], "O58": [5.71, 8.17, 9.31], "O59": [10.02, 1.2, 4.24], "O60": [3.05, 3.02, 0.88], "O61": [8.03, 2.21, 5.29], "O62": [8.55, 8.37, 0.58], "O63": [1.33, 4.71, 7.85], "O64": [9.82, 5.17, 4.5], "O65": [2.78, -0.12, -0.48], "O68": [6.77, 4.74, 4.78], "O69": [6.74, 6.69, 1.04], "O70": [3.39, 0.24, 7.1], "O72": [6.15, 9.2, 1.98], "O73": [10.31, 10.59, 10.31], "O74": [6.49, 7.48, 6.08], "O75": [9.04, 9.12, 6.21], "O76": [10.51, 3.75, 1.03], "O77": [1.35, 3.81, 3.13], "O78": [4.18, 4.33, 4.1], "O79": [7.29, 3.43, 0.33], "O80": [9.54, 0.87, 7.38], "O81": [8.78, 3.23, 2.74], "O82": [1.9, 5.34, 10.37], "O83": [4.94, 0.85, 9.29], "O84": [-0.2, 3.33, 6.37], "O85": [3.79, 7.98, 6.16], "O86": [7.82, 0.37, 9.25], "O87": [1.22, 8.38, 7.47], "O88": [9.37, 2.96, 9.45], "O89": [1.88, 9.6, 5.07], "O90": [4.74, 0.96, 1.58], "O91": [6.46, 2.73, 8.03], "O93": [10.09, 6.31, 9.34], "O94": [5.24, 6.98, 3.35], "O95": [2.07, 5.19, 5.45], "O96": [2.53, 8.14, 3.33], "O97": [5.18, 2.46, 5.66], "O98": [2.89, 5.69, 2.18], "O99": [0.41, 7.85, 4.52], "O100": [3.06, 1.96, 3.56], "O102": [1.73, 10.76, 2.06], "O104": [10.0, 6.49, 6.71], "B105": [1.61, 8.52, 4.24]}}, {"charge": "−1", "unpaired_electrons": 1, "carriers": "on or beside the defect", "formation_energy_in_r2scan_ev": 7.83, "correction_included_in_hse06_ev": 0.24, "bonds_of_the_added_B": "O at 1.40, O at 1.46, O at 1.49 Å", "atoms_with_most_spin": [{"atom": "B105", "spin": 0.47}], "other_minima": [{"uncorrected_energy_over_this_in_hse06_ev": 0.19, "unpaired_electrons": 1, "carriers": "some trapped elsewhere in the film"}, {"uncorrected_energy_over_this_in_hse06_ev": 0.42, "unpaired_electrons": 1, "carriers": "some spread over the cell"}], "unpaired_electrons_tried_in_either_method": [1], "starts": {"HSE06": 3, "r²SCAN": 22}, "largest_force_ev_per_angstrom": 0.03, "relaxed_positions_of_atoms_that_moved_over_0.15_angstrom": {"Al1": [0.44, 5.03, 6.15], "Al2": [1.4, 9.81, 0.55], "Al3": [9.65, 1.75, 5.81], "Al6": [5.72, 3.48, 4.12], "Al7": [3.06, 1.58, 1.84], "Al8": [2.62, 9.09, 6.76], "Al9": [2.52, 3.62, 4.43], "Al10": [8.9, 2.8, 0.91], "Al11": [8.39, 1.56, 3.41], "Al12": [6.42, 1.07, 8.46], "Al13": [0.1, 8.12, 6.28], "Al14": [10.23, 1.56, 8.83], "Al15": [6.52, 5.76, 6.14], "Al16": [1.94, 4.32, 1.45], "Al18": [10.13, 4.33, 2.79], "Al19": [4.5, 5.49, 2.84], "Al20": [2.56, 7.38, 1.74], "Al21": [6.64, 7.62, 2.49], "Al22": [9.62, 6.75, 3.64], "Al23": [8.42, 9.74, 7.75], "Al24": [5.06, 3.36, 7.12], "Al25": [8.71, 10.08, 0.44], "Al27": [3.26, 1.13, 8.67], "Al28": [1.86, 3.12, 7.32], "Mg30": [8.45, 4.08, 5.42], "Mg31": [3.4, 6.12, 6.63], "Mg32": [10.02, 7.07, 0.56], "Mg33": [7.75, 8.66, 5.01], "Mg34": [4.7, 9.59, 0.43], "Mg35": [0.24, 4.46, 9.67], "Mg36": [1.43, 6.69, 8.8], "Mg38": [3.34, 4.47, 9.56], "Mg39": [4.3, 8.32, 4.43], "Mg40": [5.66, 2.65, 1.33], "Mg41": [1.31, 0.76, 3.67], "Mg42": [7.67, 3.97, 8.82], "Mg44": [3.65, 1.15, 5.27], "O45": [7.93, 5.15, 7.12], "O46": [8.07, 7.48, 3.53], "O48": [1.19, 8.1, 0.9], "O49": [3.32, 6.58, 8.55], "O50": [5.7, 4.47, 2.09], "O51": [6.72, 10.24, 7.21], "O52": [3.89, 7.76, 0.7], "O53": [-0.37, 6.0, 2.19], "O54": [2.24, 2.47, 5.78], "O55": [3.6, 3.03, 8.11], "O57": [1.45, 1.91, 8.53], "O58": [5.69, 8.15, 9.3], "O59": [10.03, 1.19, 4.19], "O60": [3.1, 3.06, 0.89], "O61": [8.04, 2.19, 5.25], "O62": [8.56, 8.37, 0.55], "O63": [1.26, 4.68, 7.89], "O64": [9.82, 5.19, 4.49], "O65": [2.79, -0.14, -0.54], "O68": [6.77, 4.72, 4.76], "O69": [6.74, 6.7, 1.05], "O70": [3.4, 0.27, 7.11], "O72": [6.14, 9.21, 1.95], "O73": [10.31, 10.57, 10.26], "O74": [6.59, 7.48, 6.05], "O75": [9.13, 9.11, 6.24], "O76": [10.48, 3.7, 1.03], "O77": [1.36, 3.88, 3.12], "O78": [4.14, 4.29, 4.06], "O79": [7.26, 3.4, 0.33], "O80": [9.55, 0.9, 7.36], "O81": [8.76, 3.23, 2.75], "O82": [1.82, 5.35, 10.4], "O83": [4.96, 0.9, 9.29], "O84": [-0.22, 3.34, 6.33], "O86": [7.82, 0.38, 9.24], "O87": [1.26, 8.41, 7.59], "O88": [9.34, 2.96, 9.45], "O89": [1.9, 9.59, 5.15], "O90": [4.67, 0.93, 1.58], "O91": [6.46, 2.74, 7.98], "O93": [10.05, 6.32, 9.34], "O94": [5.22, 6.99, 3.38], "O95": [2.09, 5.08, 5.52], "O96": [2.56, 8.14, 3.37], "O97": [5.17, 2.45, 5.61], "O98": [2.92, 5.72, 2.15], "O99": [0.29, 7.93, 4.41], "O100": [2.95, 1.91, 3.56], "O102": [1.69, 10.77, 1.97], "O104": [10.05, 6.52, 6.71], "B105": [1.71, 8.28, 4.47]}}]}